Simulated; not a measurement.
{"formula": "Ca3Cu2Sb3", "space_group": "Cmcm", "property": "plasma frequency and Fermi velocity", "method": {"name": "r²SCAN", "program": "The DFT code and BoltzTraP2 26.3.1", "known_error": "In our tests on 28 metals, its plasma frequencies missed the measured ones by 13% in the median and were mostly too high, most of all in the magnets Fe and FeSn, at 1.7 and 2.6 times the measured."}, "notes": ["BoltzTraP2 interpolated the bands from 1730 irreducible k-points. The sums over the Fermi surface are at 300 K, without spin–orbit coupling. The plasma frequency is Drude's, unscreened. All electrons are taken to have one mean free path λ, which isn't calculated. Correlations that make electrons heavier are left out."], "structure": {"cell": {"a": 4.426, "b": 11.565, "c": 15.286}, "sites": [["Ca", "4c", 0, 0.1556, 0.25], ["Ca", "8f", 0, 0.4237, 0.1035], ["Cu", "8f", 0, 0.2637, 0.6013], ["Sb", "4c", 0, 0.8602, 0.25], ["Sb", "8f", 0, 0.1354, 0.0488]], "relaxed_in": "r²SCAN", "starting_structure": "a calculated one from the Alexandria database"}, "values": {"plasma_frequency_eV": 2.5, "rms_fermi_velocity_1e5_m_per_s": 4.66, "resistivity_times_mean_free_path_1e-16_ohm_m2": 39.2, "lowest_plasma_frequency_eV": 2.16, "highest_plasma_frequency_eV": 2.97, "resistivity_times_mean_free_path_along_best_axis_1e-16_ohm_m2": 29.0, "resistivity_times_mean_free_path_along_worst_axis_1e-16_ohm_m2": 48.2}, "ground_state": {"method": "r²SCAN", "program": "dft", "energy_above_hull_meV_per_atom": 91, "magnetic_order": "none"}, "notes_on_the_results": {"notes": ["The plasma frequency is 2.97 eV along a, 2.28 along c and 2.16 along b, with a root mean square of 2.50. On their own k-mesh, these sums have 0.27 states per eV and atom at the Fermi level.", "The resistivity times λ is 29.0 × 10⁻¹⁶ Ω m² along a, 46.8 along b and 48.2 along c, with a harmonic mean of 39.2."]}, "run_times": {"this_property": ["r²SCAN single point with band energies, 10 runs (16 atoms, 180 k-points): from 18 s (bands at 50 k-points) to 1.7 min (bands at 320 k-points) on 16 vCPUs, summing to 10 min.", "BoltzTraP2, band interpolation and Boltzmann transport, 5 runs (16 atoms, 6 bands): from 3 s (50 irreducible k-points) to 18 s (1,730 irreducible k-points) on 4 vCPUs (Intel Xeon), summing to 31 s.", "Together these used 2.8 vCPU-hours."]}}